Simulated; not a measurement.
{"formula": "La6O8Se", "space_group": "R-3", "property": "electric field gradients and quadrupole couplings", "method": {"name": "r²SCAN", "program": "dft", "known_error": "In our tests on 74 crystals, 83 quadrupole couplings of various elements lay typically 10% from the measured ones, and within 25% four times in five, though small ones can be far off."}, "notes": ["The gradients are for atoms at rest. Vzz is the tensor's principal value of largest size. A coupling is the size of eQVzz/h, for the isotope's tabulated quadrupole moment Q (Stone, IAEA, INDC(NDS)-0833, 2021). A site's number counts its element's sites in the structure's order.", "The remaining notes are on the crystal's structure and ground state.", "The gap in r²SCAN is typically 20 to 30% too narrow, by our tests."], "structure": {"cell": {"a": 6.942, "c": 19.71}, "sites": [["La", "18f", 0.0095, 0.3195, 0.2445], ["O", "6c", 0, 0, 0.3167], ["O", "18f", 0.0057, 0.3471, 0.7885], ["Se", "3a", 0, 0, 0]], "relaxed_in": "r²SCAN", "starting_structure": "a calculated one from the Alexandria database"}, "values": {"sites": {"La": {"Vzz_1e21_V_per_m2": 13.0, "asymmetry": 0.46, "Vzz_axis": "at 89° to its shortest bond (to O)", "isotope": "139La", "quadrupole_coupling_size_MHz": 64.8, "highest_NQR_line_MHz": 13.6}, "O1": {"Vzz_1e21_V_per_m2": 1.24, "asymmetry": 0.0, "isotope": "17O", "quadrupole_coupling_size_MHz": 0.765, "highest_NQR_line_MHz": 0.23}, "O2": {"Vzz_1e21_V_per_m2": 0.85, "asymmetry": 0.17, "isotope": "17O", "quadrupole_coupling_size_MHz": 0.523, "highest_NQR_line_MHz": 0.156}, "Se": {"Vzz_1e21_V_per_m2": -3.85, "asymmetry": 0.0}}}, "ground_state": {"method": "r²SCAN", "program": "dft", "energy_above_hull_meV_per_atom": 78, "magnetic_order": "none"}, "run_times": {"this_property": ["r²SCAN single point with electric field gradients (15 atoms, 162 k-points): 17 s on 4 vCPUs (AMD EPYC)."]}}